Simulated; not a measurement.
{"step": "H2O* + Cl* → HCl* + OH*", "face": "Rh(100)", "about": "Part of a network of reactions for the thermal atomic layer deposition of Rh on itself. The slab was cut from the crystal at rev-vdW-DF2's lattice (a = 3.811 Å), and is 7.6 Å thick, with its lowest 60% of atoms held. In rev-vdW-DF2 its surface energy is 14% above that of the lowest face that was tried, (111). In rev-vdW-DF2's tests of this slab with Cl, CO and an adatom, a finer k-mesh than the energies' moved an energy of adsorption by up to 0.01 eV (0.6%), a wider cell (where the site was the same) by 0.007 eV (0.4%), and more held layers by 0.02 eV (1.1%), where the percentages are of those energies' mean size.", "method": "Plane-wave PAW DFT in our DFT code. rev-vdW-DF2 made the structures and vibrations, from starts that learned potentials proposed, and r²SCAN+rVV10, optB88-vdW and RPBE are single points on those structures. optB88-vdW is close kin to rev-vdW-DF2, so their agreement shows little, and RPBE has no dispersion, so it binds large fragments too weakly. A star marks what is adsorbed. Each fragment is alone in its cell on a clean face, where a film that grows is crowded and rough. Energies are electronic, with no zero-point energy unless they say so. The slab is Rh80, with its lowest 48 atoms held, in a cell of 1.16 nm² by 25 Å, with a dipole correction. Its k-mesh is 2×2 shifted for structures and 3×3 for energies, which are extrapolated from a Gaussian smearing of 0.2 eV. Each energy had a search for lower electronic states. rev-vdW-DF2's also tested for a magnet, and the other methods have spin only where it found one. Wavenumbers are with the slab held still, so by the reduced mass the stretch of a bond to one of its atoms is too low, by up to about half where that atom is much the lighter. Reactants and products are each at their lowest found, and apart, from runs that aren't among those timed here. Atoms count as bonded within 1.22 times the sum of their covalent radii plus 0.1 Å, and hollows of different stacking aren't told apart.", "search": "The learned potential PET-MAD began 36 scans and 80 guesses with the bonds half made, and refined the lowest. Another learned potential climbed from 32 copies of the lowest tops. DFT tried 1 of the lowest paths, and a lower one may exist. Moves between sites and conformers are taken to be faster than the step. One calculator jumped between all these structures, which is the likely cause of any warning on its trajectory's energy.", "known_errors": ["Against 15 barriers of small molecules on Ru, Rh, Ir and NiAl, derived from measurements (three are those of functionals that match molecular beams, one of them RPBE), the mean absolute error was 0.41 eV (46% of the mean size) in rev-vdW-DF2, 0.50 (55%) in r²SCAN+rVV10, 0.35 (39%) in optB88-vdW and 0.16 (18%) in RPBE. On average rev-vdW-DF2 put the 7 from the gas 0.56 eV (77%) too low, the 5 splittings on the surface 0.29 eV (31%) too low and the 3 recombinations 0.28 eV (22%) too high. In rev-vdW-DF2, 29 differences between them of over 0.2 eV (0.87 on average) were 58% off, and 86% had the right sign. So rev-vdW-DF2 missed our pass mark (0.2 eV and 25%, with differences under 50% off and 85% right in sign). RPBE met it. Trends between faces are barely tested. No measured case had a halogen, a precursor or a large ligand, or was on Mo or a silicide.", "A random 162 steps were searched again on PET-MAD alone, about three times as hard and from another seed. In rev-vdW-DF2 its top was over 0.1 eV lower (about 14% of a typical barrier) in 24, and that much higher in 11. Only 10 of the lower ones were converged saddles that lead to the products, and those were at most 0.5 eV lower.", "As a test of the program alone, VASP made r²SCAN+rVV10 single points on the same structures for 1099 steps of smaller fragments without spin. Its barriers differed from our DFT code's by a mean 0.004 eV (0.6% of their mean size), and by at most 0.03."], "outcome": "On the lowest proposed path DFT couldn't converge this step's saddle, so the barrier is only an estimate, which may be too high or too low. The top is no stationary point: DFT relaxed it with its reacting coordinates held where PET-MAD's path was highest, and with springs on any other bond within the adsorbate that was about to part. ", "in_rev-vdW-DF2": {"apart": {"H2O*": "O to 1 Rh", "Cl*": "Cl to 4 Rh", "OH*": "O to 2 Rh"}, "at_the_top": {"bonds_to_the_slab_Å": {"O1–Rh(s)": [2.3, 2.3, 2.32, 2.33]}, "own_bonds_Å": {"O1–H3": 0.98, "H2–Cl4": 1.35}, "bader_charge_e": -0.56, "bader_charges_e": {"O1": -1.05, "H2": 0.27, "H3": 0.57, "Cl4": -0.34}, "work_function_eV": {"clean": 5.37, "with_it": 5.33}, "d_band_centre_of_the_bonded_atoms_when_clean_eV": -1.69, "largest_move_of_a_slab_atom_Å": 0.04, "wavenumbers_cm-1": "182i 41i 40 61 84 212 256 355 641 788 2172 3551"}}, "notes": ["HCl* has no energy, as it relaxed to Cl* + H*."], "run_times": ["a search for a fragment's poses with the learned potential PET-MAD (83 atoms): 210 s on 16 vCPUs (Intel Xeon).", "a search for a step's saddles with the learned potential PET-MAD (84 atoms): 3,010 s on 16 vCPUs (AMD EPYC).", "rev-vdW-DF2 search for a saddle and its ends in our DFT code, with the learned potential PET-MAD choosing the steps, 2 runs (84 atoms): 699 to 5,186 s each on 16 vCPUs (AMD EPYC).", "rev-vdW-DF2 relaxation of a slab in our DFT code (80 atoms): 67 s on 16 vCPUs (Intel Xeon).", "rev-vdW-DF2 single point on a slab in our DFT code, with a search for lower electronic states, 3 runs (80 to 84 atoms): 36 to 534 s each on 16 vCPUs (AMD EPYC).", "r²SCAN+rVV10 single point on a slab in our DFT code, with a search for lower electronic states, 2 runs (80 to 84 atoms): 157 to 189 s each on 16 vCPUs (AMD EPYC).", "optB88-vdW single point on a slab in our DFT code, with a search for lower electronic states, 2 runs (80 to 84 atoms): 129 to 173 s each on 16 vCPUs (Intel Xeon).", "RPBE single point on a slab in our DFT code, with a search for lower electronic states, 2 runs (80 to 84 atoms): 56 to 153 s each on 16 vCPUs (AMD EPYC, Intel Xeon).", "searches for saddles and their ends with a learned potential, and not DFT (84 atoms): 38 s on one shared H100.", "rev-vdW-DF2 force constants of an adsorbate by finite differences in our DFT code (84 atoms): 381 s on 16 vCPUs (AMD EPYC)."]}